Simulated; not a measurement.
{"formula": "CsTiS2", "space_group": "Ama2", "property": "relaxed structure and formation energy", "method": {"name": "r²SCAN+rVV10", "program": "dft"}, "notes": ["A learned potential took the relaxation's first steps, and DFT finished it. No distortion of lower symmetry was looked for, except any that an order of spins or orbitals brings, so the crystal may be unstable against one.", "The hull is built from a list of measured and predicted phases of these elements, in the same method. Most of those were relaxed by a learned potential and then loosely by DFT, which in a few left the potential's cell as it was.", "In our tests the cohesive energies of 22 transition metals missed by 0.4 eV per atom on average, and a compound carries its elements' errors in proportion.", "A label such as S1 counts that element's sites, in the structure's order.", "The formation energy is relative to bcc Cs, ω-Ti (lower in r²SCAN+rVV10 than its usual form) and orthorhombic S₈.", "Its gap is called direct or indirect in the zone of the magnetic cell, which is twice as large as the crystal's primitive cell and folds its bands.", "Without a U, the gap in r²SCAN+rVV10 of a compound with moments on an open d shell can be several times too narrow.", "r²SCAN+rVV10 can choose the wrong magnetic order, or give one to a crystal that really has none."], "caution": "Some of these results are doubtful; see the notes after them.", "structure": {"cell": {"a": 5.964, "b": 12.898, "c": 7.219}, "sites": [["Cs", "4b", 0.25, 0.1942, 0], ["Ti", "4a", 0, 0, 0.3813], ["S", "4b", 0.25, 0.1086, 0.538], ["S", "4b", 0.25, 0.4094, 0.694]], "relaxed_in": "r²SCAN+rVV10", "before_relaxation": {"source": "a calculated one from the Alexandria database", "space_group": "Ama2", "cell": {"a": 6.007, "b": 13.075, "c": 7.561}, "sites": [["Cs", "4b", 0.25, 0.1856, 0], ["Ti", "4a", 0, 0, 0.3963], ["S", "4b", 0.25, 0.1051, 0.55], ["S", "4b", 0.25, 0.4088, 0.7187]]}}, "values": {"formation_energy_eV_per_atom": -1.582, "energy_above_hull_meV_per_atom": 87, "cohesive_energy_eV_per_atom": 4.54, "band_gap_eV": 0.89, "gap_is_direct": false, "least_direct_gap_eV": 1.01, "density_g_per_cm3": 2.93, "volume_Å3_per_atom": 34.71, "magnetic_order": "antiferromagnetic", "kind_of_order_is_decided_in_this_method": false, "net_moment_μB_per_formula_unit": 0.0, "dimensions_of_bonding": 3, "is_polar": true, "nearest_neighbours_Å": {"Ti–S": 2.33, "Cs–S": 3.51}, "neighbours": {"Cs": "8 S at 3.51 to 4.04 Å and 2 Ti at 4.01 Å", "Ti": "4 S (2 at 2.33 and 2 at 2.34 Å) and 2 Ti at 2.98 Å [TiS₄ tetrahedron, angles 100 to 122°]", "S1": "2 Ti at 2.34 Å (79° apart) and 4 Cs (1 at 3.51, 2 at 3.93 and 1 at 4.04 Å)", "S2": "2 Ti at 2.33 Å (80° apart) and 4 Cs (1 at 3.55, 2 at 3.56 and 1 at 3.93 Å)"}, "lowest_mixture_of_other_formulas": [{"formula": "Cs2TiS3", "space_group": "Cmcm", "share_of_atoms": 0.75, "formation_energy_eV_per_atom": -1.66, "structure_is_from": "the Materials Project"}, {"formula": "TiS", "space_group": "P-6m2", "share_of_atoms": 0.25, "formation_energy_eV_per_atom": -1.698, "structure_is_from": "the Materials Project"}], "energy_above_that_mixture_meV_per_atom": 87}, "notes_on_the_results": {"notes": ["Through its 4 S, Ti shares edges with 2 Ti. That count leaves out Cs.", "Another structure of this formula, one built by analogy with a form of NaTiS₂, in space group R-3m, lies 25 meV per atom above the crystal.", "Not all of this formula's structures in our list were calculated, and another may lie nearer to the crystal in energy than the one that is 25 meV per atom higher.", "The magnetic order is undecided, since the lowest states are too close to rank with confidence."], "on_the_method": {"known_error": "On compounds with a large volume per atom in our tests, it missed measured formation enthalpies by 0.06 eV per atom and volumes by 1.7% on average. Its competing phases and elements may have used any of our builds. Put on one zero, their energies agreed within 0.13 meV per atom in nine of ten, but about one magnetic run in fifty ended in another state."}}, "run_times": {"relaxation_and_ground_state": ["The learned potential PET-MAD, first guess at the structure, which DFT may not use (8 atoms): 11 s on 4 vCPUs (AMD EPYC).", "r²SCAN+rVV10 single point, 8 runs: from 8 s (8 atoms, 48 k-points, light settings) to 32 s (16 atoms, 24 k-points, spin-polarised, light settings) on 4 vCPUs (Intel Xeon), summing to 2.3 min.", "r²SCAN+rVV10 single point, 8 runs (spin-polarised): from 7 s (16 atoms, 30 k-points, light settings) to 24 s (32 atoms, 20 k-points, light settings) on 16 vCPUs, summing to 2.4 min.", "r²SCAN+rVV10 relaxation (8 atoms, 72 k-points, spin-polarised, 6 steps): 25 s on 16 vCPUs (Intel Xeon).", "r²SCAN+rVV10 single point, 2 runs (spin-polarised, light settings): 51 s (8 atoms, 48 k-points) and 80 s (16 atoms, 24 k-points) on 4 vCPUs (Intel Xeon).", "r²SCAN+rVV10 single point, 4 runs (16 atoms, spin-polarised, light settings): from 14 s (30 k-points) to 30 s (24 k-points) on 16 vCPUs, summing to 84 s.", "r²SCAN+rVV10 single point with band energies, 2 runs (16 atoms, 80 k-points, spin-polarised): 29 s (bands at 25 k-points) and 67 s (bands at 79 k-points) on 16 vCPUs (Intel Xeon).", "Together these used 1.9 vCPU-hours."]}}